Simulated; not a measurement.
{"material": "amorphous Zn₇₈Ga₁₂Al₁₀ oxide", "nominal_atomic_percent": {"Al": 4.74, "Ga": 5.69, "O": 52.61, "Zn": 36.97}, "how_its_cells_were_made": "The learned potential PET-MAD-S 1.6 cooled 6 melts of about 97 atoms (starting temperature 2300 to 2700 K) at 51 to 59 K/ps, with its pressure corrected to DFT's, to 45% of their starting temperature, and then to 300 K in a few ps. VASP, in r²SCAN+rVV10 without spin, then relaxed each glass's atoms and volume at 0 K. Springs kept the hot anions from pairing. So fast a quench leaves more disorder than a real glass has, and the composition may really crystallise or unmix.", "cells": 6, "density": {"method": "The volume that VASP's r²SCAN+rVV10 gave after the learned potential's quench.", "known_error": "It was 4% from the measured density (root mean square) in 45 oxide glasses and dense films.", "g_per_cm3": 5.19}, "thermal_conductivity": {"method": "Calculated by the harmonic theory of Allen and Feldman, in r²SCAN+rVV10 without spin, by our plane-wave PAW DFT code. That relaxed each cell's atoms again at its volume, to 0.003 eV/Å, and found its force constants by perturbation theory, at 500 eV and Γ. They were interpolated to 4×4×4 wavevectors, with the long-ranged forces of the Born charges. A mode's diffusivity sums its couplings to the others by the heat flux, and we gave that sum's delta function a Gaussian's standard deviation of 1 meV, which is four spacings of the lower half of the modes. The modes have Bose–Einstein statistics, and the structure is frozen at every temperature. Anharmonicity, the long free paths of sound waves, any electrons' heat and a film's interfaces are left out.", "known_error": "It usually reads low, and it failed its check on films. For about 55 bulk oxide glasses at room temperature, it gave a median 0.8 of the measured value, and 0.65 to 1.1 for eight in ten. About a quarter of those were measured as diffusivities, which we multiplied by our own heat capacities. For 19 oxide and nitride films the median was 0.8 too, but that range was 0.5 to 1.6, and it predicted the changes between one laboratory's films no better than assuming none. In–Zn and In–Ga–Zn oxides read 0.45 to 0.75, and no oxide of Hf or Zr could be checked. Other temperatures are nearly unchecked, and the cold values can be much lower still, as Si₃N₄'s was at 100 K.", "numerical_tests": "In tests on three to fourteen oxide cells each, other k-points, a higher cutoff or HSE06 moved the value at 300 K by under 2%. Twice the atoms moved Al₂O₃'s by 2%, and SiO₂'s by −1 ± 8%. VASP's force constants, with our own sum, agreed within 3% in two cells.", "cautions": ["Some of these results are doubtful; see the notes after them."], "at_300_k_w_per_m_k": 0.756, "its_standard_error_over_the_cells": 0.008, "by_cell_at_300_k_w_per_m_k": {"1": 0.745, "2": 0.751, "3": 0.738, "4": 0.773, "5": 0.74, "6": 0.786}, "thermal_diffusivity_at_300_k_mm2_per_s": 0.284, "by_temperature_w_per_m_k": {"100 K": 0.46, "150 K": 0.583, "200 K": 0.664, "250 K": 0.718, "300 K": 0.756, "400 K": 0.801, "500 K": 0.825, "600 K": 0.84}, "notes_on_the_results": {"cautions": ["In cell 5, the Bragg reflections are near or over our limit for a glass, so there may be some crystalline order."]}}, "minimum_thermal_conductivity": {"method": "Cahill and Pohl's formula, for comparison, with the speeds of sound from Voigt's averages of VASP's r²SCAN+rVV10 elastic constants. For those a learned potential proposed how the ions follow a strain.", "known_error": "For about 75 oxides and nitrides, the value at 300 K was a median 1.0 times the measured one, and 0.7 to 1.6 for eight in ten. Such cells' Young's moduli average about a fifth under the measured ones, so the speeds are probably a tenth low.", "longitudinal_and_transverse_speeds_km_per_s": [5.24, 2.58], "at_300_k_w_per_m_k": 0.97, "at_high_temperature_w_per_m_k": 1.1}, "thermodynamics": {"method": "Our harmonic sums over the same r²SCAN+rVV10 modes of our DFT code, at constant volume.", "known_error": "They weren't checked against measurements. They leave out anharmonicity, expansion, the glass transition and the configurational entropy.", "heat_capacity_j_per_g_k": {"100 K": 0.239, "150 K": 0.339, "200 K": 0.416, "250 K": 0.472, "300 K": 0.513, "400 K": 0.565, "500 K": 0.595, "600 K": 0.612}, "vibrational_entropy_at_300_k_j_per_k_and_mole_of_atoms": 22.2, "zero_point_energy_mev_per_atom": 62.9}, "vibrations": {"method": "Our sums over the same harmonic r²SCAN+rVV10 modes and Allen–Feldman diffusivities of our DFT code, with the cells pooled. A participation ratio is 1 where all atoms share a mode's energy equally.", "known_error": "They weren't checked against measurements. In four cells of various glasses, VASP's wavenumbers agreed within about 5 cm⁻¹ (root mean square). So small a cell describes the lowest band poorly, and overstates a localised mode's participation ratio.", "columns": ["per cent of the modes", "their mean diffusivity in mm²/s", "per cent of the conductivity at 300 K", "their mean participation ratio at Γ", "per cent of the infrared intensity at Γ, by the Born charges of every cell"], "by_wavenumber_per_cm": {"0 to 50": [1.9, 0.767, 6.7, 0.17, 0.2], "50 to 100": [10.3, 0.435, 20.1, 0.31, 1.3], "100 to 150": [13.5, 0.386, 22.8, 0.35, 2.0], "150 to 200": [9.8, 0.345, 14.4, 0.38, 2.8], "200 to 250": [7.7, 0.281, 8.9, 0.39, 3.7], "250 to 300": [6.5, 0.184, 4.7, 0.34, 5.4], "300 to 350": [6.3, 0.152, 3.5, 0.27, 8.7], "350 to 400": [6.1, 0.158, 3.3, 0.24, 13.3], "400 to 450": [5.8, 0.183, 3.4, 0.24, 14.2], "450 to 500": [5.8, 0.195, 3.4, 0.22, 11.7], "500 to 550": [6.0, 0.193, 3.2, 0.22, 9.1], "550 to 600": [5.8, 0.177, 2.6, 0.2, 7.6], "600 to 650": [4.9, 0.135, 1.5, 0.15, 4.6], "650 to 700": [3.6, 0.107, 0.8, 0.1, 5.2], "700 to 750": [2.7, 0.079, 0.4, 0.07, 3.4], "750 to 800": [1.4, 0.061, 0.1, 0.06, 2.4], "800 to 850": [1.4, 0.055, 0.1, 0.04, 3.7], "850 to 900": [0.4, 0.043, 0.0, 0.03, 0.6]}}, "dielectric_response": {"method": "Perturbation theory in r²SCAN+rVV10 by our DFT code, on a shifted 2×2×2 mesh, with the ions' part from the harmonic modes at Γ. One soft mode can dominate that part in a cell, so these are medians over every cell.", "known_error": "These weren't themselves checked against measurements. In 356 oxide cells both constants were a median 2% above those of a method in VASP, whose static constant erred by about 25% against measured oxides. That one was 1.6 to 1.8 times too high for five of nine films with much La or Zr, and only 0.4 to 0.6 of the four highest measured constants, those of Nb₂O₅, SrTa₂O₆, LaLuO₃ and a bismuth borate.", "electronic_dielectric_constant": 3.85, "static_dielectric_constant": 12.4, "mean_born_charges_e": {"Al": 2.66, "Ga": 2.83, "O": -2.0, "Zn": 2.07}}, "run_times": ["r²SCAN+rVV10 relaxation, perturbation theory with a field and Allen–Feldman sums in our DFT code, 6 runs (97 to 99 atoms): 455 to 629 s each on 16 vCPUs (AMD EPYC)."]}